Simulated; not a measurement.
{"formula": "HfSn2", "space_group": "P6_222", "property": "phonon spectrum", "method": {"name": "harmonic phonons by finite displacements in r²SCAN", "program": "The DFT code for the forces and phonopy 4.13 for the interpolation, with our own scripts for the force constants and sums", "known_error": "In our tests on crystals that r²SCAN makes metals without moments, the entropy at 298 K was typically 2% from the measured one and at worst 13% too low (13 crystals), the highest optical frequency at Γ, without any longitudinal shift, typically 4% and at worst 14% (14), and the zone's boundary wasn't tested."}, "notes": ["The force constants are from frozen waves at 4 distinct wavevectors, on a superlattice that is at least 11 Å across.", "The electrons are smeared by 0.15 eV, which weakens any anomaly that comes from the Fermi surface.", "The sums over the modes are given whether or not the crystal survives to each temperature, and leave out anharmonicity, thermal expansion and the electrons' part.", "The k-points can move a metal's low modes far: in our tests a denser mesh raised one by half in one metal, and made a large imaginary one real in another.", "An instability that the Fermi surface causes between the calculated wavevectors could be missed, as could a weak one to a uniform strain.", "The Debye temperature is that of a Debye spectrum with the same mean frequency, and can lie far from the usual one, which rests on the sound waves.", "The dispersion's lines are in the reciprocal axes of the conventional cell, and run from Γ up to the wave that doubles the primitive cell. A point with * is interpolated, which is least sure for the lowest branches, and can make a real mode imaginary.", "The values leave out spin–orbit coupling."], "structure": {"cell": {"a": 5.505, "c": 7.637}, "sites": [["Hf", "3c", 0.5, 0, 0], ["Sn", "6i", 0.1673, 0.3346, 0]], "relaxed_in": "r²SCAN", "starting_structure": "a calculated one from the Materials Project"}, "values": {"has_imaginary_modes": false, "highest_frequency_cm-1": 192, "optical_frequencies_at_gamma_cm-1": [54, 80, 80, 96, 96, 100, 100, 100, 104, 105, 114, 122, 122, 123, 123, 147, 147, 147, 161, 161, 166, 170, 172, 172], "frequencies_at_zone_boundary_cm-1": {"A": [35, 37, 37, 61, 76, 82, 96, 96, 97, 97, 104, 104, 108, 121, 121, 125, 126, 126, 136, 136, 149, 154, 154, 156, 156, 166, 192], "M": [54, 71, 73, 74, 76, 86, 88, 89, 102, 106, 108, 112, 113, 114, 116, 122, 123, 124, 124, 137, 151, 154, 155, 166, 167, 171, 174], "L": [73, 76, 78, 81, 85, 85, 88, 88, 92, 93, 96, 96, 108, 109, 117, 118, 124, 136, 140, 148, 148, 149, 159, 162, 163, 174, 177]}, "dispersion_cm-1": {"(ζ, 0, 0)": {"ζ = 0": [0, 0, 0, 54, 80, 80, 96, 96, 100, 100, 100, 104, 105, 114, 122, 122, 123, 123, 147, 147, 147, 161, 161, 166, 170, 172, 172], "ζ = 1/4*": [31, 45, 66, 68, 84, 87, 89, 90, 93, 98, 105, 107, 110, 111, 113, 122, 123, 126, 142, 143, 148, 156, 159, 168, 170, 171, 173], "ζ = 1/2": [54, 71, 73, 74, 76, 86, 88, 89, 102, 106, 108, 112, 113, 114, 116, 122, 123, 124, 124, 137, 151, 154, 155, 166, 167, 171, 174]}, "(ζ, ζ, 0)": {"ζ = 0": [0, 0, 0, 54, 80, 80, 96, 96, 100, 100, 100, 104, 105, 114, 122, 122, 123, 123, 147, 147, 147, 161, 161, 166, 170, 172, 172], "ζ = 1/3*": [60, 69, 69, 71, 80, 80, 90, 95, 95, 108, 108, 108, 115, 117, 117, 124, 126, 126, 138, 138, 143, 146, 163, 163, 167, 167, 173], "ζ = 1/2": [54, 71, 73, 74, 76, 86, 88, 89, 102, 106, 108, 112, 113, 114, 116, 122, 123, 124, 124, 137, 151, 154, 155, 166, 167, 171, 174]}, "(0, 0, ζ)": {"ζ = 0": [0, 0, 0, 54, 80, 80, 96, 96, 100, 100, 100, 104, 105, 114, 122, 122, 123, 123, 147, 147, 147, 161, 161, 166, 170, 172, 172], "ζ = 1/4*": [20, 22, 49, 52, 69, 83, 85, 89, 102, 102, 107, 111, 111, 114, 116, 123, 124, 127, 144, 147, 148, 150, 154, 163, 165, 165, 187], "ζ = 1/2": [35, 37, 37, 61, 76, 82, 96, 96, 97, 97, 104, 104, 108, 121, 121, 125, 126, 126, 136, 136, 149, 154, 154, 156, 156, 166, 192]}}, "density_of_states": {"bin_width_cm-1": 10, "percent_of_modes": [0, 0, 0, 1, 1, 2, 4, 8, 11, 10, 11, 10, 8, 4, 7, 9, 8, 5, 1, 0]}, "mean_frequency_cm-1": 116, "mean_frequency_by_element_cm-1": {"Hf": 105, "Sn": 121}, "debye_temperature_of_the_mean_frequency_K": 222, "widest_gap_cm-1": 0, "zero_point_energy_meV_per_atom": 21.6, "vibrational_free_energy_meV_per_atom": {"50 K": 21, "100 K": 15, "200 K": -11, "298 K": -48, "600 K": -206, "1000 K": -476}, "vibrational_entropy_J_per_K_mol_atoms": {"50 K": 5.4, "100 K": 16.4, "200 K": 31.6, "298 K": 41.1, "600 K": 58.3, "1000 K": 71.0}, "isochoric_heat_capacity_J_per_K_mol_atoms": {"50 K": 11.2, "100 K": 19.7, "200 K": 23.4, "298 K": 24.2, "600 K": 24.8, "1000 K": 24.9}, "isochoric_specific_heat_at_298_K_J_per_g_K": 0.175, "mean_on_site_force_constant_N_per_m": {"Hf": 127, "Sn": 112}, "rms_displacement_along_one_axis_at_298_K_Å": {"Hf": 0.074, "Sn": 0.08}, "rms_displacement_along_one_axis_at_0_K_Å": {"Hf": 0.032, "Sn": 0.036}, "rms_displacement_by_axis_at_298_K_Å": {"Hf": {"c": 0.074, "perpendicular to c": 0.074}, "Sn": {"c": 0.076, "perpendicular to c": 0.082}}}, "ground_state": {"method": "r²SCAN", "program": "dft", "energy_above_hull_meV_per_atom": 0, "magnetic_order": "none"}, "notes_on_the_results": {"notes": ["The zone's boundary is listed only where a wave doubles the cell. The softest mode there has 61% of its kinetic energy on Sn and 39% on Hf, and moves the atoms mostly perpendicular to c.", "The spectrum has no gap wider than 6 cm⁻¹."]}, "run_times": {"this_property": ["r²SCAN single point (9 atoms, 800 k-points): 43 s on 4 vCPUs (AMD EPYC).", "r²SCAN single point, 25 runs: from 44 s (9 atoms, 800 k-points) to 2.4 min (18 atoms, 400 k-points) on 16 vCPUs, summing to 42 min.", "phonopy, phonon spectrum and thermal properties from given force constants (9 atoms): 1 s on 4 vCPUs (AMD EPYC).", "phonopy, phonon density of states from given force constants (9 atoms): 1 s on 4 vCPUs (AMD EPYC).", "phonopy, phonon dispersion from given force constants (9 atoms): 1 s on 4 vCPUs (AMD EPYC).", "Together these used 11 vCPU-hours."]}}